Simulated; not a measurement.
{"formula": "MnV2O4", "space_group": "Fd-3m", "property": "relaxed structure and ground state", "method": {"name": "r²SCAN", "program": "VASP 6.6.1", "in_general": "The crystal is relaxed with density functional theory in VASP, a plane-wave PAW code, using r²SCAN, a meta-GGA functional, with spin. DFT starts from a learned potential's guess (PET-MAD or PET-OMat) where that lies near the starting structure, and from the starting structure too where the guess goes far. A few collinear magnetic orders are tried wherever a moment survives, and the relaxation keeps the starting symmetry unless such an order lowers it. All this is at 0 K, for perfectly ordered crystals, without zero-point energy, spin–orbit coupling, a Hubbard U or long-range dispersion forces. VASP gives the energies, forces and stresses, and our own optimiser moves the atoms and the cell, with the stress corrected for the finite cutoff."}, "caution": "Some of these results are doubtful; see the notes after them.", "values": {"volume_Å3_per_atom": 10.86, "density_g_per_cm3": 4.82, "formation_energy_eV_per_atom": -2.495, "cohesive_energy_eV_per_atom": 5.89, "band_gap_eV": 0.26, "least_direct_gap_eV": 0.56, "magnetic_order": "ferrimagnetic", "net_spin_moment_μB_per_formula_unit": 3.0, "largest_atomic_spin_moment_μB": 3.89}, "structure": {"origin_choice": 2, "cell": {"a": 8.473}, "sites": [["Mn", "8a", 0.125, 0.125, 0.125], ["V", "16d", 0.5, 0.5, 0.5], ["O", "32e", 0.2619, 0.2619, 0.2619]], "relaxed_in": "r²SCAN", "starting_structure": "a measured one from the Crystallography Open Database", "before_relaxation": {"space_group": "Fd-3m", "origin_choice": 2, "cell": {"a": 8.52}, "sites": [["Mn", "8a", 0.125, 0.125, 0.125], ["V", "16d", 0.5, 0.5, 0.5], ["O", "32e", 0.2633, 0.2633, 0.2633]]}}, "measured": ["Measured at an unlisted temperature: a = 8.520 Å (Comptes Rendus Hebdomadaires des Seances de l'Academie des Sciences 255, 2244, 1962; COD 9014940). The relaxed volume is 1.6% smaller. In the measured cell, the relaxed fractional coordinates put every atom within 0.03 Å of its measured place."], "notes_on_the_results": {"notes": ["Relaxed MnV₂O₄: space group Fd-3m, 14 atoms in the primitive cell, 10.86 Å³ per atom, 4.82 g/cm³", "Neighbours: Mn has 4 O at 2.01 Å [MnO₄ tetrahedron]. V has 6 O at 2.02 Å [VO₆ octahedron, angles 84 to 96°]. O has 1 Mn at 2.01 Å and 3 V at 2.02 Å. The shortest V–V distance is 3.00 Å, Mn–V 3.51 Å and Mn–Mn 3.67 Å.", "Formation energy: −2.495 eV per atom, from antiferromagnetic δ-Mn (space group Im-3m, lower in r²SCAN than its usual form), bcc V (space group Im-3m) and O₂ molecules.", "Magnetism: undecided, since the states that were compared may fill their orbitals differently. The results here are for the one that ends lowest, which is ferrimagnetic, with a net moment of 3.00 μB per formula unit (μ₀M = 0.460 T). Spins are opposed in half of the V–V pairs at 3.00 Å and in 3/4 of the Mn–V pairs at 3.51 Å. The moments within atomic spheres, whose radii are about 0.4 of each atom's shortest bond and so grow with it, are Mn 3.89; V 1.52 and −1.42; O 0.05 and 0.02 μB.", "This is the lowest state found from 11 collinear starts. On the structure relaxed from parallel spins, rougher runs with fewer k-points give the states these energies in meV per Mn or V atom, by the share of pairs that are opposed: this order (half of V–V at 3.00 Å and 3/4 of Mn–V at 3.52 Å), −65; half of V–V at 3.00 Å and half of Mn–V at 3.52 Å, −49; Mn opposed to V (none of V–V at 3.00 Å and all of Mn–V at 3.52 Å), −49; parallel, 0. With each relaxed and with the full k-points, this state lies 68 meV per Mn or V atom below parallel spins. The list leaves out further states, from −28 up. In the list, the state at 0 is a metal.", "This order drops a symmetry axis through the V ions, whose partly filled d level can then take a filling of its orbitals that parallel spins may have missed. So its difference from parallel spins may not be a coupling of the spins and isn't counted as one, and the order is in doubt.", "This order strains the crystal by up to 0.5% and shifts atoms by up to 0.02 Å, which is averaged out in the structure above. Before that averaging, Mn has 4 O (3 at 2.00 and 1 at 2.04 Å).", "Band gap (r²SCAN): 0.26 eV, indirect, from L to a point near k = (0.72, 0.56, 0.12). Both edges belong to the minority spin. The least direct gap within one spin is 0.56 eV, at a point near k = (0.93, 0.48, 0.04). Here k is in the reciprocal axes of the conventional cell."], "on_the_method": {"caveats": ["This order drops a symmetry axis through the V ions, whose partly filled d level can then take a filling of its orbitals that parallel spins may have missed. So its difference from parallel spins may not be a coupling of the spins and isn't counted as one, and the order is in doubt."]}}, "run_times": {"this_calculation": ["VASP, r²SCAN single point, 13 runs (14 atoms, spin-polarised): from 2.9 min (3×3×3 k-mesh, light settings) to 12 min (7×7×7 k-mesh) on 4 vCPUs (Intel Xeon), summing to 97 min.", "VASP, r²SCAN single point, 4 runs (spin-polarised): from 3.1 min (14 atoms, 5×5×5 k-mesh) to 51 min (28 atoms, 64 k-points, light settings) on 16 vCPUs, summing to 80 min.", "The learned potential PET-OMat, finite-difference Hessian to precondition DFT's relaxation, 3 runs (14 atoms): 8 to 10 s each on 4 vCPUs (Intel Xeon), summing to 26 s.", "VASP, r²SCAN relaxation, 3 runs (14 atoms, spin-polarised): from 4.0 min (5×5×5 k-mesh, 2 steps) to 11 min (4×4×4 k-mesh, 4 steps) on 16 vCPUs, summing to 22 min.", "VASP, r²SCAN single point with band energies (14 atoms, 5×5×5 k-mesh, bands at 157 k-points, spin-polarised): 16 min on 16 vCPUs (AMD EPYC).", "Together these used 38 vCPU-hours."]}}